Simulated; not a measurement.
{"formula": "ZrRu4Ga3", "space_group": "R-3m", "property": "optical response and colour of a metal", "method": {"name": "r²SCAN", "program": "dft", "known_error": "In our tests on 21 metals, its reflectance near 633 nm missed the measured one by 4 percentage points in the median, but by 19 to 28 in copper, TiN and AuAl₂, and in an earlier test by 38 in VN."}, "notes": ["The spectrum is that of independent particles, without local fields or spin–orbit coupling. The free electrons' damping isn't calculated, but taken as 0.1 eV. The transitions between bands are smeared by 0.1 eV, and their lifetimes, which would smooth peaks and dips, are left out.", "A reflectance is a flat surface's at normal incidence, and the colour is that of its mirror reflection in daylight. They and ε are means over polarisations. The film is free-standing and has that mean ε, and the sunlight is AM1.5G. The sphere is far smaller than the wavelength, and a value for a range is a mean over photon energy. The dip is the lowest clear local minimum from 390 to 750 nm, and its place is only rough.", "The lowest plasmon is taken as the first energy at which ε₁ rises through zero with an ε₂ under 2, or under 5 if that zero is sharp. The strongest peak of energy loss can lie far higher. Over 8 eV ε₁ often grazes zero, so the plasmon can be many eV wide, and another zero could have counted. Its energy hasn't been tested against measurement."], "structure": {"cell": {"a": 4.358, "c": 21.054}, "sites": [["Zr", "3a", 0, 0, 0], ["Ru", "6c", 0, 0, 0.13], ["Ru", "6c", 0, 0, 0.3791], ["Ga", "3b", 0, 0, 0.5], ["Ga", "6c", 0, 0, 0.2524]], "relaxed_in": "r²SCAN", "starting_structure": "a calculated one from the Alexandria database"}, "values": {"unscreened_plasma_energy_of_free_electrons_eV": 4.25, "least_unscreened_plasma_energy_over_polarisations_eV": 4.04, "polarisation_of_plasmon_and_onset": "none, as they are those of the mean ε", "lowest_plasmon_eV": 21.21, "interband_onset_eV": null, "reflectance_percent": {"450 nm": 46, "550 nm": 48, "633 nm": 46, "650 nm": 46}, "permittivity_at_633_nm": {"ε1": 9.7, "ε2": 17}, "dip_in_reflectance": {"wavelength_nm": 390, "reflectance_percent": 42}, "interband_ε2": {"0.5 eV": 62, "0.75 eV": 26, "1 eV": 17, "1.25 eV": 13, "1.5 eV": 16, "2 eV": 17, "3 eV": 14, "5 eV": 11}, "colour_CIELAB": {"L*": 74, "a*": -2, "b*": 1, "C*": 3}, "sunlight_absorbed_by_an_opaque_piece_percent": 49, "daylight_through_a_10_nm_film_percent": 23, "width_of_hyperbolic_range_eV": 0.0, "absorption_of_a_small_sphere_in_water_um2_per_um3": {"400 to 700 nm": 11, "700 to 1350 nm": 6.9}, "mean_interband_ε2_from_800_to_2500_nm": 23}, "ground_state": {"method": "r²SCAN", "program": "dft", "energy_above_hull_meV_per_atom": 10, "magnetic_order": "none", "kind_of_order_is_decided_in_this_method": false}, "notes_on_the_results": {"notes": ["The free electrons' plasma energy is 4.25 eV (4.3 across c and 4.0 along c). The mean ε₁ first rises through zero at 1.20 eV, but with an ε₂ of 14 that is too damped to count as a plasmon. The lowest zero that is sharp, or has little loss, is the plasmon at 21.21 eV.", "Up to 8 eV, the mean ε₂ of the transitions between bands has local peaks of 19 at 2.4 eV, 21 at 3.8 eV and 9.8 at 7.0 eV. It is already over 1 at 0.3 eV, the lowest energy that is looked at, so no onset is given. A clear window, in which it stays under 1 just above the plasmon, is looked for only where the plasmon lies under 5 eV.", "Between 0.5 and 5 eV, a small sphere of it in water absorbs with its most prominent peak at 1.20 eV, where its cross-section for each volume is 8.7 μm² per μm³ and ε is −1.2 + 14i for the polarisation that absorbs most. By 5 eV that cross-section has risen further, to 46. The sphere's plasmon needs ε₁ near −3.5 and a small ε₂.", "From 6.53 eV to 7.01 eV, ε₁ is negative for one polarisation and positive for another, and that is the widest of several such stretches. But to count as hyperbolic it has to be larger in size than ε₂ in both, and no such range is 0.05 eV wide. Within that stretch it comes nearest at 6.84 eV, where ε is 0.92 + 8.3i across c and −2.6 + 11i along c."]}, "run_times": {"this_property": ["r²SCAN single point with independent-particle optics (8 atoms, 500 k-points, 120 bands, k·p interpolation between the k-points): 68 s on 4 vCPUs (Intel Xeon)."]}}